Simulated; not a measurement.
{"series": "A molecule breaks one of a surface atom's bonds (the etchant: HF; the proton's relay: none; the surface: Si₀.₅Ge₀.₅(100)-(2×1), with one F on each dimer atom; the site: 3; the atom's end groups: F; the atom's bonds to the solid: 3; the kind of bond: one to the solid)", "what_changes": "the bond", "about": "These values are gathered from the members' own records, and the series may have further members that aren't given here. A pair of members is compared in the methods that have both. The methods disagree on it if two put it in opposite orders, each by more than any stated margin, and it's otherwise too close to tell if one is within that margin. Signs are counted likewise. A percentage is null where the mean size is within the margin. Agreement between methods doesn't show that they're right.", "quantities": [{"quantity": "the barrier from the lowest earlier minimum on the surface to the saddle, in eV", "methods_and_checks": ["Plane-wave PAW DFT on slabs in the DFT code, with no zero-point terms. A learned potential proposed the structures, r²SCAN+rVV10 converged them, and any other method is a single point on those. Where 17 saddles from the same search were set against experiments, mostly for small molecules on silicon and metals, r²SCAN+rVV10's energy from the gas was off by 0.38 eV on average (70% of their mean size), and too low in 16. Against seven measured activation energies of eliminations from silanes, halodisilanes and germanes in the gas, r²SCAN+rVV10 with zero-point terms was off by 0.18 eV on average (8%), and missed our mark on the changes between like reactions (0.28 eV off, or about 100% of their mean size). On those molecules ωB97M-V (7%) and CCSD(T) (5%) met our marks. The highest step of one atom's removal didn't predict the measured activation energies of eight whole etches of Si and SiO₂, and missed our mark. Three of those, all by halogens or their atoms, had a stage for which no path to a stable product was found, and the other five were off by 0.8 eV on average (about 80%). RPBE has no dispersion term, so can put a state that dispersion binds, as it does a large adsorbed molecule, far too high. The methods' agreement is therefore also counted without it."], "members": [{"member": "to *Si (a back bond)", "note": "Its own record lists a doubt.", "r²SCAN+rVV10": 1.81, "HSE06-D3(BJ)": 1.94, "rev-vdW-DF2": 1.73, "RPBE": 1.74, "ωB97M-V": 2.05}, {"member": "to *SiF (a dimer bond)", "note": "Its own record lists a doubt.", "r²SCAN+rVV10": 1.69, "HSE06-D3(BJ)": 1.72, "rev-vdW-DF2": 1.54, "RPBE": 1.56, "ωB97M-V": 1.86}], "agreement": {"margin": 0.03, "all methods but RPBE": {"on_each_member's_sign": {"agree": 2, "disagree": 0}, "on_each_pair's_order": {"agree": 1, "disagree": 0}}, "all methods": {"on_each_member's_sign": {"agree": 2, "disagree": 0}, "on_each_pair's_order": {"agree": 1, "disagree": 0}}, "HSE06-D3(BJ) against r²SCAN+rVV10": {"on_each_member's_sign": {"agree": 2, "disagree": 0}, "on_each_pair's_order": {"agree": 1, "disagree": 0}, "mean_difference": 0.08, "mean_absolute_difference_as_percent_of_the_mean_size": 4.6, "mean_absolute_difference_in_changes_between_members_as_percent_of_their_mean_size": 83.3}, "rev-vdW-DF2 against r²SCAN+rVV10": {"on_each_member's_sign": {"agree": 2, "disagree": 0}, "on_each_pair's_order": {"agree": 1, "disagree": 0}, "mean_difference": -0.115, "mean_absolute_difference_as_percent_of_the_mean_size": 6.6, "mean_absolute_difference_in_changes_between_members_as_percent_of_their_mean_size": 58.3}, "ωB97M-V against r²SCAN+rVV10": {"on_each_member's_sign": {"agree": 2, "disagree": 0}, "on_each_pair's_order": {"agree": 1, "disagree": 0}, "mean_difference": 0.205, "mean_absolute_difference_as_percent_of_the_mean_size": 11.7, "mean_absolute_difference_in_changes_between_members_as_percent_of_their_mean_size": 58.3}, "RPBE against r²SCAN+rVV10": {"on_each_member's_sign": {"agree": 2, "disagree": 0}, "on_each_pair's_order": {"agree": 1, "disagree": 0}, "mean_difference": -0.1, "mean_absolute_difference_as_percent_of_the_mean_size": 5.7, "mean_absolute_difference_in_changes_between_members_as_percent_of_their_mean_size": 50.0}}}, {"quantity": "the largest rise on the whole way from the reactants to the products, any desorption included, in eV", "methods_and_checks": ["Plane-wave PAW DFT on slabs in the DFT code, with no zero-point terms. A learned potential proposed the structures, r²SCAN+rVV10 converged them, and any other method is a single point on those. Where 17 saddles from the same search were set against experiments, mostly for small molecules on silicon and metals, r²SCAN+rVV10's energy from the gas was off by 0.38 eV on average (70% of their mean size), and too low in 16. Against seven measured activation energies of eliminations from silanes, halodisilanes and germanes in the gas, r²SCAN+rVV10 with zero-point terms was off by 0.18 eV on average (8%), and missed our mark on the changes between like reactions (0.28 eV off, or about 100% of their mean size). On those molecules ωB97M-V (7%) and CCSD(T) (5%) met our marks. The highest step of one atom's removal didn't predict the measured activation energies of eight whole etches of Si and SiO₂, and missed our mark. Three of those, all by halogens or their atoms, had a stage for which no path to a stable product was found, and the other five were off by 0.8 eV on average (about 80%). RPBE has no dispersion term, so can put a state that dispersion binds, as it does a large adsorbed molecule, far too high. The methods' agreement is therefore also counted without it."], "members": [{"member": "to *Si (a back bond)", "note": "Its own record lists a doubt.", "r²SCAN+rVV10": 1.81, "HSE06-D3(BJ)": 1.94, "rev-vdW-DF2": 1.73, "RPBE": 1.74, "ωB97M-V": 2.05}, {"member": "to *SiF (a dimer bond)", "note": "Its own record lists a doubt.", "r²SCAN+rVV10": 1.69, "HSE06-D3(BJ)": 1.72, "rev-vdW-DF2": 1.54, "RPBE": 1.56, "ωB97M-V": 1.86}], "agreement": {"margin": 0.03, "all methods but RPBE": {"on_each_member's_sign": {"agree": 2, "disagree": 0}, "on_each_pair's_order": {"agree": 1, "disagree": 0}}, "all methods": {"on_each_member's_sign": {"agree": 2, "disagree": 0}, "on_each_pair's_order": {"agree": 1, "disagree": 0}}, "HSE06-D3(BJ) against r²SCAN+rVV10": {"on_each_member's_sign": {"agree": 2, "disagree": 0}, "on_each_pair's_order": {"agree": 1, "disagree": 0}, "mean_difference": 0.08, "mean_absolute_difference_as_percent_of_the_mean_size": 4.6, "mean_absolute_difference_in_changes_between_members_as_percent_of_their_mean_size": 83.3}, "rev-vdW-DF2 against r²SCAN+rVV10": {"on_each_member's_sign": {"agree": 2, "disagree": 0}, "on_each_pair's_order": {"agree": 1, "disagree": 0}, "mean_difference": -0.115, "mean_absolute_difference_as_percent_of_the_mean_size": 6.6, "mean_absolute_difference_in_changes_between_members_as_percent_of_their_mean_size": 58.3}, "ωB97M-V against r²SCAN+rVV10": {"on_each_member's_sign": {"agree": 2, "disagree": 0}, "on_each_pair's_order": {"agree": 1, "disagree": 0}, "mean_difference": 0.205, "mean_absolute_difference_as_percent_of_the_mean_size": 11.7, "mean_absolute_difference_in_changes_between_members_as_percent_of_their_mean_size": 58.3}, "RPBE against r²SCAN+rVV10": {"on_each_member's_sign": {"agree": 2, "disagree": 0}, "on_each_pair's_order": {"agree": 1, "disagree": 0}, "mean_difference": -0.1, "mean_absolute_difference_as_percent_of_the_mean_size": 5.7, "mean_absolute_difference_in_changes_between_members_as_percent_of_their_mean_size": 50.0}}}, {"quantity": "the saddle's energy from the gas, in eV", "methods_and_checks": ["Plane-wave PAW DFT on slabs in the DFT code, with no zero-point terms. A learned potential proposed the structures, r²SCAN+rVV10 converged them, and any other method is a single point on those. Where 17 saddles from the same search were set against experiments, mostly for small molecules on silicon and metals, r²SCAN+rVV10's energy from the gas was off by 0.38 eV on average (70% of their mean size), and too low in 16. Against seven measured activation energies of eliminations from silanes, halodisilanes and germanes in the gas, r²SCAN+rVV10 with zero-point terms was off by 0.18 eV on average (8%), and missed our mark on the changes between like reactions (0.28 eV off, or about 100% of their mean size). On those molecules ωB97M-V (7%) and CCSD(T) (5%) met our marks. The highest step of one atom's removal didn't predict the measured activation energies of eight whole etches of Si and SiO₂, and missed our mark. Three of those, all by halogens or their atoms, had a stage for which no path to a stable product was found, and the other five were off by 0.8 eV on average (about 80%). RPBE has no dispersion term, so can put a state that dispersion binds, as it does a large adsorbed molecule, far too high. The methods' agreement is therefore also counted without it."], "members": [{"member": "to *Si (a back bond)", "note": "Its own record lists a doubt.", "r²SCAN+rVV10": 1.23, "HSE06-D3(BJ)": 1.48, "rev-vdW-DF2": 1.24, "RPBE": 1.63, "ωB97M-V": 1.48}, {"member": "to *SiF (a dimer bond)", "note": "Its own record lists a doubt.", "r²SCAN+rVV10": 1.11, "HSE06-D3(BJ)": 1.26, "rev-vdW-DF2": 1.05, "RPBE": 1.45, "ωB97M-V": 1.29}], "agreement": {"margin": 0.03, "all methods but RPBE": {"on_each_member's_sign": {"agree": 2, "disagree": 0}, "on_each_pair's_order": {"agree": 1, "disagree": 0}}, "all methods": {"on_each_member's_sign": {"agree": 2, "disagree": 0}, "on_each_pair's_order": {"agree": 1, "disagree": 0}}, "HSE06-D3(BJ) against r²SCAN+rVV10": {"on_each_member's_sign": {"agree": 2, "disagree": 0}, "on_each_pair's_order": {"agree": 1, "disagree": 0}, "mean_difference": 0.2, "mean_absolute_difference_as_percent_of_the_mean_size": 17.1, "mean_absolute_difference_in_changes_between_members_as_percent_of_their_mean_size": 83.3}, "rev-vdW-DF2 against r²SCAN+rVV10": {"on_each_member's_sign": {"agree": 2, "disagree": 0}, "on_each_pair's_order": {"agree": 1, "disagree": 0}, "mean_difference": -0.025, "mean_absolute_difference_as_percent_of_the_mean_size": 3.0, "mean_absolute_difference_in_changes_between_members_as_percent_of_their_mean_size": 58.3}, "ωB97M-V against r²SCAN+rVV10": {"on_each_member's_sign": {"agree": 2, "disagree": 0}, "on_each_pair's_order": {"agree": 1, "disagree": 0}, "mean_difference": 0.215, "mean_absolute_difference_as_percent_of_the_mean_size": 18.4, "mean_absolute_difference_in_changes_between_members_as_percent_of_their_mean_size": 58.3}, "RPBE against r²SCAN+rVV10": {"on_each_member's_sign": {"agree": 2, "disagree": 0}, "on_each_pair's_order": {"agree": 1, "disagree": 0}, "mean_difference": 0.37, "mean_absolute_difference_as_percent_of_the_mean_size": 31.6, "mean_absolute_difference_in_changes_between_members_as_percent_of_their_mean_size": 50.0}}}, {"quantity": "the adsorption energy, in eV", "methods_and_checks": ["Plane-wave PAW DFT on slabs in the DFT code, with no zero-point terms. A learned potential proposed the structures, r²SCAN+rVV10 converged them, and any other method is a single point on those. Where 17 saddles from the same search were set against experiments, mostly for small molecules on silicon and metals, r²SCAN+rVV10's energy from the gas was off by 0.38 eV on average (70% of their mean size), and too low in 16. Against seven measured activation energies of eliminations from silanes, halodisilanes and germanes in the gas, r²SCAN+rVV10 with zero-point terms was off by 0.18 eV on average (8%), and missed our mark on the changes between like reactions (0.28 eV off, or about 100% of their mean size). On those molecules ωB97M-V (7%) and CCSD(T) (5%) met our marks. The highest step of one atom's removal didn't predict the measured activation energies of eight whole etches of Si and SiO₂, and missed our mark. Three of those, all by halogens or their atoms, had a stage for which no path to a stable product was found, and the other five were off by 0.8 eV on average (about 80%). RPBE has no dispersion term, so can put a state that dispersion binds, as it does a large adsorbed molecule, far too high. The methods' agreement is therefore also counted without it."], "members": [{"member": "to *Si (a back bond)", "note": "Its own record lists a doubt.", "r²SCAN+rVV10": -0.58, "HSE06-D3(BJ)": -0.46, "rev-vdW-DF2": -0.49, "RPBE": -0.11, "ωB97M-V": -0.57}, {"member": "to *SiF (a dimer bond)", "note": "Its own record lists a doubt.", "r²SCAN+rVV10": -0.58, "HSE06-D3(BJ)": -0.46, "rev-vdW-DF2": -0.49, "RPBE": -0.11, "ωB97M-V": -0.56}], "agreement": {"margin": 0.03, "all methods but RPBE": {"on_each_member's_sign": {"agree": 2, "disagree": 0}, "on_each_pair's_order": {"agree": 0, "disagree": 0, "too_close_to_tell": 1}}, "all methods": {"on_each_member's_sign": {"agree": 2, "disagree": 0}, "on_each_pair's_order": {"agree": 0, "disagree": 0, "too_close_to_tell": 1}}, "HSE06-D3(BJ) against r²SCAN+rVV10": {"on_each_member's_sign": {"agree": 2, "disagree": 0}, "on_each_pair's_order": {"agree": 0, "disagree": 0, "too_close_to_tell": 1}, "mean_difference": 0.12, "mean_absolute_difference_as_percent_of_the_mean_size": 20.7, "mean_absolute_difference_in_changes_between_members_as_percent_of_their_mean_size": null}, "rev-vdW-DF2 against r²SCAN+rVV10": {"on_each_member's_sign": {"agree": 2, "disagree": 0}, "on_each_pair's_order": {"agree": 0, "disagree": 0, "too_close_to_tell": 1}, "mean_difference": 0.09, "mean_absolute_difference_as_percent_of_the_mean_size": 15.5, "mean_absolute_difference_in_changes_between_members_as_percent_of_their_mean_size": null}, "ωB97M-V against r²SCAN+rVV10": {"on_each_member's_sign": {"agree": 2, "disagree": 0}, "on_each_pair's_order": {"agree": 0, "disagree": 0, "too_close_to_tell": 1}, "mean_difference": 0.015, "mean_absolute_difference_as_percent_of_the_mean_size": 2.6, "mean_absolute_difference_in_changes_between_members_as_percent_of_their_mean_size": null}, "RPBE against r²SCAN+rVV10": {"on_each_member's_sign": {"agree": 2, "disagree": 0}, "on_each_pair's_order": {"agree": 0, "disagree": 0, "too_close_to_tell": 1}, "mean_difference": 0.47, "mean_absolute_difference_as_percent_of_the_mean_size": 81.0, "mean_absolute_difference_in_changes_between_members_as_percent_of_their_mean_size": null}}}, {"quantity": "the reaction energy, in eV", "methods_and_checks": ["Plane-wave PAW DFT on slabs in the DFT code, with no zero-point terms. A learned potential proposed the structures, r²SCAN+rVV10 converged them, and any other method is a single point on those. Where 17 saddles from the same search were set against experiments, mostly for small molecules on silicon and metals, r²SCAN+rVV10's energy from the gas was off by 0.38 eV on average (70% of their mean size), and too low in 16. Against seven measured activation energies of eliminations from silanes, halodisilanes and germanes in the gas, r²SCAN+rVV10 with zero-point terms was off by 0.18 eV on average (8%), and missed our mark on the changes between like reactions (0.28 eV off, or about 100% of their mean size). On those molecules ωB97M-V (7%) and CCSD(T) (5%) met our marks. The highest step of one atom's removal didn't predict the measured activation energies of eight whole etches of Si and SiO₂, and missed our mark. Three of those, all by halogens or their atoms, had a stage for which no path to a stable product was found, and the other five were off by 0.8 eV on average (about 80%). RPBE has no dispersion term, so can put a state that dispersion binds, as it does a large adsorbed molecule, far too high. The methods' agreement is therefore also counted without it."], "members": [{"member": "to *Si (a back bond)", "note": "Its own record lists a doubt.", "r²SCAN+rVV10": -0.04, "HSE06-D3(BJ)": 0.23, "rev-vdW-DF2": 0.07, "RPBE": 0.45, "ωB97M-V": 0.01}, {"member": "to *SiF (a dimer bond)", "note": "Its own record lists a doubt.", "r²SCAN+rVV10": -0.87, "HSE06-D3(BJ)": -0.6, "rev-vdW-DF2": -0.68, "RPBE": -0.18, "ωB97M-V": -0.89}], "agreement": {"margin": 0.03, "all methods but RPBE": {"on_each_member's_sign": {"agree": 1, "disagree": 1}, "on_each_pair's_order": {"agree": 1, "disagree": 0}}, "all methods": {"on_each_member's_sign": {"agree": 1, "disagree": 1}, "on_each_pair's_order": {"agree": 1, "disagree": 0}}, "HSE06-D3(BJ) against r²SCAN+rVV10": {"on_each_member's_sign": {"agree": 1, "disagree": 1}, "on_each_pair's_order": {"agree": 1, "disagree": 0}, "mean_difference": 0.27, "mean_absolute_difference_as_percent_of_the_mean_size": 59.3, "mean_absolute_difference_in_changes_between_members_as_percent_of_their_mean_size": 0.0}, "rev-vdW-DF2 against r²SCAN+rVV10": {"on_each_member's_sign": {"agree": 1, "disagree": 1}, "on_each_pair's_order": {"agree": 1, "disagree": 0}, "mean_difference": 0.15, "mean_absolute_difference_as_percent_of_the_mean_size": 33.0, "mean_absolute_difference_in_changes_between_members_as_percent_of_their_mean_size": 9.6}, "ωB97M-V against r²SCAN+rVV10": {"on_each_member's_sign": {"agree": 1, "disagree": 0, "too_close_to_tell": 1}, "on_each_pair's_order": {"agree": 1, "disagree": 0}, "mean_difference": 0.015, "mean_absolute_difference_as_percent_of_the_mean_size": 7.7, "mean_absolute_difference_in_changes_between_members_as_percent_of_their_mean_size": 8.4}, "RPBE against r²SCAN+rVV10": {"on_each_member's_sign": {"agree": 1, "disagree": 1}, "on_each_pair's_order": {"agree": 1, "disagree": 0}, "mean_difference": 0.59, "mean_absolute_difference_as_percent_of_the_mean_size": 129.7, "mean_absolute_difference_in_changes_between_members_as_percent_of_their_mean_size": 24.1}}}]}